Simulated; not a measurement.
{"step": "CH3CH2CH2CH* → CH3CH2CH2C* + H*", "face": "IrAl(110)", "about": "Part of a network of reactions for the thermal atomic layer deposition of IrAl on itself. The slab was cut from the crystal at rev-vdW-DF2's lattice (a = 3.006 Å), and is 6.5 Å thick, with its lowest 50% of atoms held and Al and Ir outermost. In rev-vdW-DF2 it had the lowest surface energy, by only 1 to 3%, of 8 endings of 5 low-index faces that aren't polar, each in its smallest cell, at chemical potentials midway between those of the film's equilibria with its two neighbouring solids. In rev-vdW-DF2's tests of this slab with Cl, CO and an adatom, a finer k-mesh than the energies' moved an energy of adsorption by up to 0.04 eV (2.2%), a wider cell (where the site was the same) by 0.02 eV (1.0%), and more held layers by 0.08 eV (4.1%), where the percentages are of those energies' mean size.", "method": "Plane-wave PAW DFT in our DFT code. rev-vdW-DF2 made the structures and vibrations, from starts that learned potentials proposed, and r²SCAN+rVV10, optB88-vdW and RPBE are single points on those structures. optB88-vdW is close kin to rev-vdW-DF2, so their agreement shows little, and RPBE has no dispersion, so it binds large fragments too weakly. A star marks what is adsorbed. Each fragment is alone in its cell on a clean face, where a film that grows is crowded and rough. Energies are electronic, with no zero-point energy unless they say so. The slab is Al32Ir32, with its lowest 32 atoms held, in a cell of 1.02 nm² by 25 Å, with a dipole correction. Its k-mesh is 2×2 shifted for structures and 3×3 for energies, which are extrapolated from a Gaussian smearing of 0.2 eV. Each energy had a search for lower electronic states. rev-vdW-DF2's also tested for a magnet, and the other methods have spin only where it found one. Wavenumbers are with the slab held still, so by the reduced mass the stretch of a bond to one of its atoms is too low, by up to about half where that atom is much the lighter. Reactants and products are each at their lowest found, and apart, from runs that aren't among those timed here. Atoms count as bonded within 1.22 times the sum of their covalent radii plus 0.1 Å, and hollows of different stacking aren't told apart.", "search": "The learned potential PET-MAD began 18 scans and 40 guesses with the bonds half made, and refined the lowest, which it also tried at 24 other places. Another learned potential climbed from 32 copies of the lowest tops. DFT tried 4 of the lowest paths, and a lower one may exist. Moves between sites and conformers are taken to be faster than the step. One calculator jumped between all these structures, which is the likely cause of any warning on its trajectory's energy.", "known_errors": ["Against 15 barriers of small molecules on Ru, Rh, Ir and NiAl, derived from measurements (three are those of functionals that match molecular beams, one of them RPBE), the mean absolute error was 0.41 eV (46% of the mean size) in rev-vdW-DF2, 0.50 (55%) in r²SCAN+rVV10, 0.35 (39%) in optB88-vdW and 0.16 (18%) in RPBE. On average rev-vdW-DF2 put the 7 from the gas 0.56 eV (77%) too low, the 5 splittings on the surface 0.29 eV (31%) too low and the 3 recombinations 0.28 eV (22%) too high. In rev-vdW-DF2, 29 differences between them of over 0.2 eV (0.87 on average) were 58% off, and 86% had the right sign. So rev-vdW-DF2 missed our pass mark (0.2 eV and 25%, with differences under 50% off and 85% right in sign). RPBE met it. Trends between faces are barely tested. No measured case had a halogen, a precursor or a large ligand, or was on Mo or a silicide.", "A random 162 steps were searched again on PET-MAD alone, about three times as hard and from another seed. In rev-vdW-DF2 its top was over 0.1 eV lower (about 14% of a typical barrier) in 24, and that much higher in 11. Only 10 of the lower ones were converged saddles that lead to the products, and those were at most 0.5 eV lower.", "As a test of the program alone, VASP made r²SCAN+rVV10 single points on the same structures for 1099 steps of smaller fragments without spin. Its barriers differed from our DFT code's by a mean 0.004 eV (0.6% of their mean size), and by at most 0.03."], "outcome": "The top is a saddle that was converged on DFT's forces, with a negative curvature along its mode. DFT relaxations from its two sides gave the structures before and after it. Those could stop at 0.05 eV/Å, so either may be a shelf and no true minimum.", "top_above_the_reactants_eV": {"rev-vdW-DF2": 0.59, "r²SCAN+rVV10": 0.62, "optB88-vdW": 0.61, "RPBE": 0.59, "range": "0.03 eV, 5% of their mean size (0.03 eV without RPBE)"}, "reaction_energy_eV": {"rev-vdW-DF2": -0.48, "r²SCAN+rVV10": -0.57, "optB88-vdW": -0.42, "RPBE": -0.51, "range": "0.15 eV, 30% of their mean size (0.15 eV without RPBE)", "signs": "agree"}, "rates": {"about": "By transition-state theory, at kT/h over the highest in free energy of the top and the two sides, with no tunnelling, diffusion or count of equivalent paths. Where two fragments meet, a constant is per site, and is to be multiplied by both coverages. The adsorbate's atoms vibrate harmonically on a rigid slab, with imaginary modes and those under 50 cm⁻¹ raised to that, which understates the entropy of what is loosely bound.", "°C": [200, 300, 400], "forward": {"rev-vdW-DF2_zero_point_change_to_the_top_eV": -0.13, "rev-vdW-DF2_prefactor_over_the_top_at_300_°C_per_s": "1.2e+13", "log10_rate_constant_per_s": {"rev-vdW-DF2": [8.1, 9.0, 9.7], "r²SCAN+rVV10": [7.7, 8.7, 9.4], "optB88-vdW": [7.9, 8.9, 9.6], "RPBE": [8.1, 9.0, 9.7], "range": [0.4, 0.3, 0.3], "range_without_RPBE": [0.4, 0.3, 0.3]}}, "backward": {"rev-vdW-DF2_zero_point_change_to_the_top_eV": 0.0, "rev-vdW-DF2_prefactor_over_the_top_at_300_°C_per_s": "1.8e+12", "log10_rate_constant_per_s": {"rev-vdW-DF2": [0.8, 2.8, 4.2], "r²SCAN+rVV10": [-0.5, 1.8, 3.3], "optB88-vdW": [1.3, 3.2, 4.6], "RPBE": [0.5, 2.6, 4.0], "range": [1.8, 1.4, 1.3], "range_without_RPBE": [1.8, 1.4, 1.3]}}}, "in_rev-vdW-DF2": {"apart": {"CH3CH2CH2CH*": "C to 1 Al and 2 Ir; H to 1 Al", "CH3CH2CH2C*": "C to 2 Ir", "H*": "H to 1 Ir"}, "along_the_path": {"before": {"eV_against_the_top_on_the_structures_mesh": -0.56, "parting_C1–H2_Å": 1.14, "bonded": "C to 1 Al and 2 Ir; H to 1 Al"}, "top": {"eV_against_the_top_on_the_structures_mesh": 0.0, "parting_C1–H2_Å": 1.42, "bonded": "C to 1 Al and 2 Ir; H to 1 Ir"}, "after": {"eV_against_the_top_on_the_structures_mesh": -0.6, "parting_C1–H2_Å": 2.46, "bonded": "C to 1 Al and 2 Ir; H to 1 Ir"}}, "at_the_top": {"bonds_to_the_slab_Å": {"C1–Al(s)": [1.97], "C1–Ir(s)": [2.1, 2.29], "H2–Ir(s)": [1.68]}, "own_bonds_Å": {"C1–C3": 1.52, "C3–C6": 1.54, "C6–C9": 1.53}, "bader_charge_e": -0.76, "bader_charges_e": {"C1": -0.83, "C3": 0.06, "C6": 0.05, "C9": 0.03}, "work_function_eV": {"clean": 5.22, "with_it": 4.72}, "d_band_centre_of_the_bonded_atoms_when_clean_eV": -1.69, "largest_move_of_a_slab_atom_Å": 0.23, "wavenumbers_cm-1": "274i 50 70 89 188 211 240 287 337 377 507 642 730 855 868 1012 1040 1066 1070 1209 1237 1274 1314 1366 1403 1437 1450 1456 1953 2878 2911 2927 2944 2950 3004 3013", "structure_Å": "C1 0.00 0.00 1.23; H2 -0.30 -1.37 1.45; C3 0.21 0.19 2.72; H4 0.38 1.27 2.88; H5 1.14 -0.32 3.04; C6 -0.96 -0.28 3.59; H7 -1.88 0.22 3.24; H8 -1.12 -1.37 3.44; C9 -0.73 0.01 5.07; H10 -1.57 -0.34 5.68; H11 -0.61 1.08 5.25; H12 0.18 -0.50 5.44; Al(s) -1.35 0.81 0.05; Ir(s) 1.49 0.55 -0.16; Ir(s) -0.14 -1.82 -0.15"}}, "run_times": ["a search for a fragment's poses with the learned potential PET-MAD (76 atoms): 359 s on 16 vCPUs (AMD EPYC).", "a search for a step's saddles with the learned potential PET-MAD (76 atoms): 954 s on 16 vCPUs (Intel Xeon).", "rev-vdW-DF2 search for a saddle and its ends in our DFT code, with the learned potential PET-MAD choosing the steps, 2 runs (76 atoms): 589 to 974 s each on 16 vCPUs (AMD EPYC, Intel Xeon).", "rev-vdW-DF2 relaxation of a slab in our DFT code (64 atoms): 18 s on 16 vCPUs (AMD EPYC).", "rev-vdW-DF2 single point on a slab in our DFT code, with a search for lower electronic states, 3 runs (64 to 76 atoms): 13 to 258 s each on 16 vCPUs (AMD EPYC).", "r²SCAN+rVV10 single point on a slab in our DFT code, with a search for lower electronic states, 2 runs (64 to 76 atoms): 79 to 204 s each on 16 vCPUs (AMD EPYC, Intel Xeon).", "optB88-vdW single point on a slab in our DFT code, with a search for lower electronic states, 2 runs (64 to 76 atoms): 30 to 59 s each on 16 vCPUs (AMD EPYC, Intel Xeon).", "RPBE single point on a slab in our DFT code, with a search for lower electronic states, 2 runs (64 to 76 atoms): 19 to 75 s each on 16 vCPUs (AMD EPYC, Intel Xeon).", "searches for saddles and their ends with a learned potential, and not DFT (76 atoms): 12 s on one shared H100.", "rev-vdW-DF2 force constants of an adsorbate by finite differences in our DFT code, 2 runs (76 atoms): 365 to 463 s each on 16 vCPUs (AMD EPYC, Intel Xeon)."]}